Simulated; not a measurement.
{"formula": "Y2NiRh3Ge4", "space_group": "P-4m2", "property": "electric field gradients and quadrupole couplings", "method": {"name": "r²SCAN", "program": "our DFT code", "known_error": "In our tests on 74 crystals, none a known magnet or with a U, 83 quadrupole couplings lay typically 10% from the measured ones, but small ones can be far off, and in four salts with nearly degenerate d orbitals Fe's Mössbauer splittings were mostly 1.6 to 3 times too large."}, "notes": ["The gradients are for atoms at rest. Vzz is the tensor's principal value of largest size. A coupling is the size of eQVzz/h, for the isotope's tabulated quadrupole moment Q (Stone, IAEA, INDC(NDS)-0833, 2021). A site's number counts its element's sites in the structure's order.", "The gradient at Ni is less sure than the known error says. In our repeats of gradients over 0.3 × 10²¹ V/m² that passed our other checks, our DFT code's and VASP's sizes differed by over a quarter at 17 of 48 sites of Ni and 12 of 44 of Ir, against 4% of all others.", "The gradients are those of the magnetic state, whose order, uneven filling of the orbitals or slight distortion can give a site a gradient or an asymmetry that the structure's symmetry forbids. Where it makes a site's atoms differ, the largest is given. An NQR line leaves out the hyperfine field of that order, which would split it."], "caution": "Some of these results are doubtful; see the notes after them.", "values": {"sites": {"Y": {"Vzz_1e21_V_per_m2": 3.5, "asymmetry": 0.21}, "Ni": {"Vzz_1e21_V_per_m2": -1.69, "asymmetry": 0.0, "isotope": "61Ni", "quadrupole_coupling_size_MHz": 6.6, "highest_NQR_line_MHz": 3.3}, "Rh1": {"Vzz_1e21_V_per_m2": -1.87, "asymmetry": 0.0}, "Rh2": {"Vzz_1e21_V_per_m2": -1.24, "asymmetry": 0.55}, "Ge1": {"Vzz_1e21_V_per_m2": -6.48, "asymmetry": 0.0, "Vzz_axis": "along c", "isotope": "73Ge", "quadrupole_coupling_size_MHz": 30.7, "highest_NQR_line_MHz": 5.12}, "Ge2": {"Vzz_1e21_V_per_m2": -6.24, "asymmetry": 0.0, "Vzz_axis": "along c", "isotope": "73Ge", "quadrupole_coupling_size_MHz": 29.6, "highest_NQR_line_MHz": 4.93}, "Ge3": {"Vzz_1e21_V_per_m2": 3.42, "asymmetry": 0.83, "Vzz_axis": "at right angles to c", "isotope": "73Ge", "quadrupole_coupling_size_MHz": 16.2, "highest_NQR_line_MHz": 2.54}}}, "structure": {"cell": {"a": 4.137, "c": 10.07}, "sites": [["Y", "2g", 0, 0.5, 0.2517], ["Ni", "1a", 0, 0, 0], ["Rh", "1b", 0.5, 0.5, 0], ["Rh", "2g", 0, 0.5, 0.6314], ["Ge", "1c", 0.5, 0.5, 0.5], ["Ge", "1d", 0, 0, 0.5], ["Ge", "2g", 0, 0.5, 0.871]], "relaxed_in": "r²SCAN", "starting_structure": "a calculated one from the Alexandria database"}, "ground_state": {"method": "r²SCAN", "program": "our DFT code", "energy_above_hull_meV_per_atom": 80, "magnetic_order": "ferromagnetic", "kind_of_order_is_decided_in_this_method": false}, "notes_on_the_results": {"notes": ["By Löwdin's projections, Ge1's p orbital along the axis of Vzz holds 1.07 electrons, and the two across it 0.89 each on average; Ge2's p orbital along the axis of Vzz holds 1.07 electrons, and the two across it 0.89 each on average; Ge3's p orbital along the axis of Vzz holds 1.05 electrons, and the two across it 1.02 each on average. These counts move charge from anions to cations, so they compare only between sites with like neighbours, and to about 0.03 electron. In our tests an imbalance of under 0.2 electron followed the gradient poorly.", "At Y, Ni, Rh1 and Rh2, a coarser mesh of k-points may change the gradient by up to a quarter, or by 0.04 × 10²¹ V/m² where it is small.", "Where the asymmetry is near 1, Vzz's sign and axis say little.", "The remaining notes are on the crystal's structure and ground state.", "The magnetic order is undecided, since the lowest states are too close to rank with confidence. DFT often gives a metal weak moments that the real one lacks, so this one's may not be real."]}, "run_times": {"this_property": ["Our DFT code, r²SCAN single point with electric field gradients, 2 runs (10 atoms, spin-polarised): 63 s (2,312 k-points) and 2.2 min (1,152 k-points) on 16 vCPUs.", "Our DFT code, r²SCAN single point (10 atoms, 576 k-points, spin-polarised): 95 s on 16 vCPUs (Intel Xeon).", "Together these used 78 vCPU-minutes."]}}